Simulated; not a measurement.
{"formula": "BP", "space_group": "F-43m", "property": "a dopant's or impurity's charge states, levels and formation energy", "of": {"defect": "interstitial Cu"}, "series": ["Guests between the atoms in BP (F-43m)", "Cu between the atoms in different crystals"], "results": {"r²SCAN": {"method": {"name": "r²SCAN supercell at one k-point, searched from several starting structures in PBEsol, corrected for its size, and set against HSE06's band edges, with the energies of the states that are stable or nearly so from a larger supercell of 128 atoms at four k-points", "program": "VASP 6.6.1 for the supercells and the alignment of the band edges, and our DFT code for the host's permittivities, gap in HSE06 and competing phases, with our own scripts for the search, the relaxations and the size correction", "known_error": "As it's run here, against 10 measured levels of interstitials (all in Si or Ge), this method was 0.08 eV off on average, or 7% of the gap (18% at worst), where guessing mid-gap is 27% off. Any that it didn't find in the gap (2) count as at its edge. That passed our mark. The tests of the method as it's run here weren't blind: the calculation, and our rules for which values count, were refined after results on those cases had been seen, though nothing was fitted to them. Formation energies were checked only for 8 interstitial 3d metals in Si, and were 0.43 eV (16%) from measured ones on average, and mostly too low.", "formation_energies": "They are VASP's, all lowered by 0.01 eV, which is our DFT code's difference from it on single points at a charge of +1, each with its own elements. That is because VASP's PAW files here are lighter."}, "values": {"host_band_gap_in_HSE06_eV": 1.96, "stable_charges": [1, 0], "transition_levels": [{"charges": "+1/0", "rests_on": "a hydrogen-like model with r²SCAN's band mass", "above_valence_band_eV": 1.91, "below_conduction_band_eV": 0.06, "kind": "shallow donor"}], "formation_energy_with_fermi_level_at_valence_band_top_eV": {"+1": 3.02, "0": 4.93}, "formation_energy_with_fermi_level_in_mid_gap_eV": 4.0, "growth_for_these_energies": {"favours_the_defect": "most", "chemical_potentials_from_elements_at_0_K_eV": {"Cu": 0.0}, "in_equilibrium_with": ["elemental Cu"]}}, "bader_charges": {"method": "Bader's partition of r²SCAN's density in our DFT code, on VASP's structures and spins, in units of e. They are usually much smaller than formal charges.", "by_the_cell's_charge": {"+1": {"guest": 0.45, "nearest_neighbours": [{"element": "B", "count": 4, "mean_charge": 0.4, "in_the_perfect_crystal": 0.67}, {"element": "P", "count": 6, "mean_charge": -0.69, "in_the_perfect_crystal": -0.67}]}}}, "second_code": {"method": "Our DFT code repeated the stable states in r²SCAN as single points on VASP's structures and spins, with its own PAW files and its own energies of the elements. It then searched each for a lower electronic state, with the spin free and the atoms held. The structures, the band edges, any change in a larger supercell and any hydrogen-like estimate are taken from the first calculation, so those aren't checked.", "formation_energy_from_the_elements_in_mid_gap": {"VASP_eV": 4.02, "dft_eV": 4.0, "difference_as_percent": -0.3}, "search_by_charge": {"+1": "It found no state more than 0.05 eV lower."}}}, "HSE06": {"method": {"name": "HSE06 supercell at one k-point, with the atoms relaxed from where r²SCAN left them after a search in PBEsol, and corrected for its size, with r²SCAN's changes of energy in a larger supercell of 128 atoms at four k-points", "program": "Our DFT code, after the semilocal runs in VASP 6.6.1, with our own scripts for the search, the relaxations and the size correction", "known_error": "As it's run here, against 9 measured levels of interstitials (all in Si or Ge), this method was 0.13 eV off on average, or 12% of the gap (28% at worst), where guessing mid-gap is 26% off. Any that it didn't find in the gap (2) count as at its edge. That missed our pass mark, since it lacked over a fifth of the levels. It gave no value for 1 more. The tests of the method as it's run here weren't blind: the calculation, and our rules for which values count, were refined after results on those cases had been seen, though nothing was fitted to them."}, "values": {"host_band_gap_eV": 1.96, "stable_charges": [1, 0], "transition_levels": [{"charges": "+1/0", "rests_on": "a hydrogen-like model with r²SCAN's band mass", "above_valence_band_eV": 1.91, "below_conduction_band_eV": 0.06, "kind": "shallow donor"}]}}, "DD-RSH-CAM": {"method": {"name": "DD-RSH-CAM supercell at one k-point, with the atoms relaxed from where r²SCAN left them after a search in PBEsol, and corrected for its size, with r²SCAN's changes of energy in a larger supercell of 128 atoms at four k-points", "program": "Our DFT code, after the semilocal runs in VASP 6.6.1, with our own scripts for the search, the relaxations and the size correction", "known_error": "As it's run here, against 9 measured levels of interstitials (all in Si or Ge), this method was 0.23 eV off on average, or 20% of the gap (54% at worst), and mostly too high, where guessing mid-gap is 26% off. Any that it didn't find in the gap (2) count as at its edge. That missed our pass mark, since it lacked over a fifth of the levels. It gave no value for 1 more. The tests of the method as it's run here weren't blind: the calculation, and our rules for which values count, were refined after results on those cases had been seen, though nothing was fitted to them."}, "values": {"host_band_gap_eV": 1.95, "stable_charges": [1, 0], "transition_levels": [{"charges": "+1/0", "rests_on": "a hydrogen-like model with r²SCAN's band mass", "above_valence_band_eV": 1.9, "below_conduction_band_eV": 0.06, "kind": "shallow donor"}]}}}, "agreement": "The functionals r²SCAN, HSE06 and DD-RSH-CAM agree that this defect can turn positive (a donor level), and that it is stable at a charge of +1 and 0. A level counts here however deep it is, and needn't dope the crystal. The one level that can be compared is (+1/0): r²SCAN, HSE06 and DD-RSH-CAM make it shallow by the same hydrogen-like model, and differ by under 1% of the gap. These results aren't independent: the hybrids start from r²SCAN's structures and spins, or from each other's, and try no other charge, and r²SCAN takes HSE06's band edges.", "formation_energy_from_the_elements_in_mid_gap": {"about": "The guest comes from its element at 0 K, and any atom that it replaces returns to its own, so no compound limits their chemical potentials. The Fermi level is in the middle of HSE06's gap, and each method has its own lowest charge there. The elements have r²SCAN's structures and magnetic orders in each method, but for weak moments and moves worth under 0.05 eV, and any change that r²SCAN found in a larger supercell is added in each. Unless it's noted otherwise, the r²SCAN and rev-vdW-DF2 values are VASP's, shifted by our DFT code's difference from it on single points in r²SCAN. The HSE06 value comes from the same code and supercells as its levels, with no dispersion forces. The rev-vdW-DF2 value comes from single points in VASP on r²SCAN's structures and spins, at each charge within 0.5 eV of the lowest in r²SCAN. HSE06's and rev-vdW-DF2's formation energies haven't been checked against measurements.", "r²SCAN": {"program": "VASP, shifted towards our DFT code", "charge": 1, "energy_eV": 4.0}, "HSE06": {"program": "our DFT code", "charge": 1, "energy_eV": 3.98, "by_charge_with_fermi_level_at_valence_band_top_eV": {"+1": 3.0}}, "rev-vdW-DF2": {"program": "VASP, shifted towards our DFT code", "charge": 1, "energy_eV": 4.1}, "agreement": {"on_the_sign": "they agree", "spread_eV": 0.12, "spread_as_percent_of_the_mean_size": 3}}, "explaining_quantities": {"about": "These are for the first supercell, and the charges that came out stable, except those whose energy is only an estimate. Each functional relaxes from the last one's structure, and stops once it's predicted to gain under 8 meV more (16 in r²SCAN, after its first step), so distances may be a few hundredths of an Å off its own minimum, or still the last one's. One k-point can split bonds that should be equal, by as much as 6% for a soft centre in a narrow gap, and so a splitting of that size doesn't show a real distortion. A guest's move off its site may be false too. Orbitals are Kohn–Sham ones at the supercell's one k-point, which misses the band edges, and count from that functional's own valence-band top with no correction for the cell's charge, so they aren't transition levels. The nearest atoms needn't all be bonded.", "host_band_edges_on_r²SCAN's_structure_with_the_mean_potentials_aligned": {"r²SCAN": {"valence_band_top_eV": 0.0, "conduction_band_bottom_eV": 1.44}, "HSE06": {"valence_band_top_eV": -0.38, "conduction_band_bottom_eV": 1.58}}, "host_static_permittivity_in_r²SCAN_principal_values": [8.8, 8.8, 8.8], "r²SCAN": {"moments_and_shares": "within VASP's atomic spheres", "by_charge": {"+1": {"no_atom_moved_in_this_functional": true, "nearest_atoms_Å": {"B": [2.04, 2.05, 2.05, 2.05], "P": [2.34, 2.34, 2.35, 2.36, 2.36, 2.37]}, "largest_move_of_a_host_atom_Å": 0.1, "the_cell's_moment_μB": 0, "highest_filled_orbital": {"eV": -0.33, "percent_on_the_guest": 4}, "lowest_empty_orbital": {"eV": 1.91, "percent_on_the_guest": 10}}}}, "HSE06": {"moments_and_shares": "Hirshfeld's and Voronoi's, in our DFT code", "by_charge": {"+1": {"no_atom_moved_in_this_functional": true, "nearest_atoms_Å": {"B": [2.04, 2.05, 2.05, 2.05], "P": [2.34, 2.34, 2.35, 2.36, 2.36, 2.37]}, "largest_move_of_a_host_atom_Å": 0.1, "the_cell's_moment_μB": 0, "highest_filled_orbital": {"eV": -0.42, "percent_on_the_guest": 2}, "lowest_empty_orbital": {"eV": 2.46, "percent_on_the_guest": 2}}}}, "DD-RSH-CAM": {"moments_and_shares": "Hirshfeld's and Voronoi's, in our DFT code", "by_charge": {"+1": {"no_atom_moved_in_this_functional": true, "nearest_atoms_Å": {"B": [2.04, 2.05, 2.05, 2.05], "P": [2.34, 2.34, 2.35, 2.36, 2.36, 2.37]}, "largest_move_of_a_host_atom_Å": 0.1, "the_cell's_moment_μB": 0, "highest_filled_orbital": {"eV": -0.42, "percent_on_the_guest": 2}, "lowest_empty_orbital": {"eV": 2.45, "percent_on_the_guest": 2}}}}}, "structure": {"host": {"relaxed_in": "r²SCAN", "relaxed_by": "our DFT code", "cell": {"a": 4.536}, "sites": [["B", "4a", 0, 0, 0], ["P", "4c", 0.25, 0.25, 0.25]], "starting_structure": "a measured one from the Crystallography Open Database"}, "defect_in_r²SCAN": {"supercell_vectors_Å": [[-6.804, 0.0, 6.804], [0.0, 6.804, 6.804], [-6.804, 6.804, 0.0]], "the_16_nearest_atoms_from_the_guest_by_charge_Å": {"+1": [["B", -1.18, 1.19, -1.16], ["B", 1.18, 1.16, 1.2], ["B", -1.16, -1.18, 1.2], ["B", 1.19, -1.2, -1.16], ["P", 0.01, -0.01, -2.34], ["P", -2.34, 0.01, 0.01], ["P", -0.01, 2.35, 0.01], ["P", 2.36, -0.02, 0.01], ["P", 0.02, -2.36, 0.01], ["P", 0.01, -0.01, 2.37], ["B", 1.15, 1.14, -3.4], ["B", -1.14, -1.15, -3.4], ["B", -3.41, -1.15, -1.13], ["B", 1.15, 3.41, -1.13], ["B", 3.42, 1.14, -1.12], ["B", -1.14, -3.42, -1.12]]}}}, "notes": {"on all the methods": ["Charges from +3 to −1 were calculated, in a supercell of 54 atoms whose images lie 9.6 Å apart. There, at one mean-value k-point, away from Γ, VASP relaxed 24 defect structures with PBEsol, and then, with r²SCAN, the best at each charge that the defect held. A relaxation stops, often at its first step in the second functional, once it is predicted to gain under 4 meV more in the first or 8 meV in the second (16 after its first step), and that gain is counted. One that runs out of steps may have up to 50 meV left. The size correction (after Kumagai and Oba) uses a static permittivity of 8.8. Of the structures in PBEsol, 12 began from random places, at a charge of +1. Where PBEsol left other forms near the best there, the lowest few were relaxed in r²SCAN too. That stage found no clearly lower state that is counted.", "At a charge of +1, it has 4 B at 2.05 Å and 6 P at 2.34 to 2.37 Å.", "Only its likeliest places and some random ones were calculated, so a lower one may have been missed.", "A guest that takes a host atom's site, and leaves that atom between the others, can count as this defect too, but the search often misses such forms. The values aren't compared with those of the two as separate defects, which may cost less.", "Only the nearest neighbours are listed, so longer bonds may be left out.", "Every value leaves out spin–orbit coupling, which in r²SCAN hardly changes the host's gap.", "The host was relaxed with its symmetry kept. On a coarser k-mesh that both codes took, VASP's gap with the supercell's PAW files differs from our DFT code's in HSE06 by −0.009 eV (−0.5%), and in DD-RSH-CAM by +0.012 eV (+0.6%).", "DD-RSH-CAM's share of exact exchange comes from the electronic permittivity in r²SCAN, and wasn't made self-consistent. Fitted to the screening in the random-phase approximation on r²SCAN's bands, its inverse range is 1.42 Å⁻¹.", "The search can still miss a lower structure. In 91 settled defects of a random sample, twelve further random starting structures at each charge that they held lowered the least energy at some Fermi level by over 0.1 eV in 11, in r²SCAN's first supercell. The median of those falls was 0.4 eV (17% of the gap), and the largest 1.9 eV. Counting unstable charges too, 27 of 424 states fell by over 0.1 eV. This record's values include no such further random structures.", "To scale any error here, 0.1 eV is 5.1% of this crystal's gap in HSE06. The tests and other runs of ours that the methods' notes cite mostly used earlier builds of the programs."], "on r²SCAN": ["Aligned by the mean electrostatic potential, HSE06's valence-band top lies 0.38 eV below r²SCAN's, and its conduction-band bottom 0.14 eV above r²SCAN's, whose gap is 1.44 eV with the supercell's settings. Unless it is said below, a deep level stays put while those edges move, so its depth changes by that edge's shift.", "With r²SCAN, VASP also relaxed the states that are stable or nearly so in a larger supercell, of 128 atoms whose images lie 12.8 Å apart, and corrected them likewise. That changed their energies by −0.04 eV at +1. In that cell they and the perfect crystal were last relaxed with four k-points in place of one, which by itself changed their energies by up to 0.01 eV. The results include those changes, while the structures are the first cell's. Any other charge takes the change of the nearest one that was repeated. Counting from the valence-band top, the first cell alone gave (+1/0) shallow, about 0.055 eV from the conduction-band bottom by a hydrogen-like model.", "The level (+1/0) is shallow: no deeper state of its electron was found by a search that began in PBEsol, and a hydrogen-like model with a calculated band mass of 0.31 free-electron masses binds it by roughly 0.055 eV.", "Where Cu has a partly filled d or f shell, its levels are less sure, since r²SCAN misplaces such a shell.", "The chemical potentials rest on energies at 0 K in r²SCAN, by our DFT code, of the elements, the host and any competing phases, each relaxed within its symmetry and searched for lower magnetic states in small cells. Those phases were picked from lists of known and predicted crystals by earlier calculations and learned potentials' estimates, so one may have been missed. Unmeasured cells that seem to be only the host with a little of the guest weren't counted."], "on HSE06": ["Our DFT code then relaxed the perfect cell and two of the defect's structures in HSE06, on the same lattice. The perfect cell's atoms hardly moved. The valence-band top is the perfect cell's highest level, moved by HSE06's step from its k-point to the true top, and the gap of 2.0 eV is HSE06's by our DFT code.", "At each structure's end our DFT code searched for a lower electronic state, with the net spin free. The atoms were held in that search, so it can miss a state that is lower only once they have moved. For the states that count it found none more than 0.03 eV lower.", "With r²SCAN, VASP also relaxed the states that are stable or nearly so in a larger supercell, of 128 atoms whose images lie 12.8 Å apart, and corrected them likewise. That changed their energies by −0.04 eV at +1. In that cell they and the perfect crystal were last relaxed with four k-points in place of one, which by itself changed their energies by up to 0.01 eV. HSE06 wasn't run in that cell, and its energies at those charges are given the same changes. Any other charge takes the change of the nearest one that was repeated.", "As the Fermi level rises through the gap, the defect's charge goes from +1 to 0. (+1/0) is shallow: no deeper state of its electron was found, and a hydrogen-like model with a calculated band mass of 0.31 free-electron masses binds it by roughly 0.055 eV. No negative state was found to be stable in the gap.", "Counting from the valence-band top, the study from r²SCAN's energies, in the same gap, has (+1/0) shallow, about 0.055 eV from the conduction-band bottom by a hydrogen-like model.", "In HSE06 some of the charge is in a band at a charge of 0, so that state is left out.", "The defect's own relaxation in HSE06 gained 0.00 eV at +1.", "Where Cu has a partly filled d or f shell, its levels are less sure, since its starting structures and spins come from semilocal functionals, and a hybrid too can misplace such a shell.", "These further numbers aren't settled. A state at a charge of 0 isn't counted, since some of the charge is in a band. If it is counted, then by HSE06's own states, at +1 and 0, (+1/0) lies 0.11 eV inside the conduction band. The energy of so spread an electron depends on the cell. At its one k-point, the perfect crystal's lowest empty level lies 0.60 eV above the conduction-band bottom, and the electron gains up to 0.21 eV by exchange with itself.", "A shallow level's depth isn't the hybrid's own, since the model takes the mass and permittivity that the study in r²SCAN used."], "on DD-RSH-CAM": ["Our DFT code then relaxed the perfect cell and two of the defect's structures in DD-RSH-CAM, on the same lattice. The perfect cell's atoms hardly moved. The valence-band top is the perfect cell's highest level, moved by DD-RSH-CAM's step from its k-point to the true top, and the gap of 2.0 eV is DD-RSH-CAM's by our DFT code. DD-RSH-CAM's share of exact exchange falls from 100% at short range to 11% at long range, which is the inverse of the crystal's electronic permittivity, and is half way between at 0.3 Å.", "At each structure's end our DFT code searched for a lower electronic state, with the net spin free. The atoms were held in that search, so it can miss a state that is lower only once they have moved. For the states that count it found none more than 0.03 eV lower.", "With r²SCAN, VASP also relaxed the states that are stable or nearly so in a larger supercell, of 128 atoms whose images lie 12.8 Å apart, and corrected them likewise. That changed their energies by −0.04 eV at +1. In that cell they and the perfect crystal were last relaxed with four k-points in place of one, which by itself changed their energies by up to 0.01 eV. DD-RSH-CAM wasn't run in that cell, and its energies at those charges are given the same changes. Any other charge takes the change of the nearest one that was repeated.", "As the Fermi level rises through the gap, the defect's charge goes from +1 to 0. (+1/0) is shallow: no deeper state of its electron was found, and a hydrogen-like model with a calculated band mass of 0.31 free-electron masses binds it by roughly 0.055 eV. No negative state was found to be stable in the gap.", "Counting from the valence-band top, the study from r²SCAN's energies, in HSE06's gap of 2.0 eV, has (+1/0) shallow, about 0.055 eV from the conduction-band bottom by a hydrogen-like model.", "In DD-RSH-CAM some of the charge is in a band at a charge of 0, so that state is left out.", "The defect's own relaxation in DD-RSH-CAM gained 0.00 eV at +1.", "Where Cu has a partly filled d or f shell, its levels are less sure, since its starting structures and spins come from semilocal functionals, and a hybrid too can misplace such a shell.", "These further numbers aren't settled. A state at a charge of 0 isn't counted, since some of the charge is in a band. If it is counted, then by DD-RSH-CAM's own states, at +1 and 0, (+1/0) lies 0.03 eV inside the conduction band. The energy of so spread an electron depends on the cell. At its one k-point, the perfect crystal's lowest empty level lies 0.59 eV above the conduction-band bottom, and the electron gains up to 0.25 eV by exchange with itself.", "A shallow level's depth isn't the hybrid's own, since the model takes the mass and permittivity that the study in r²SCAN used."]}, "run_times": ["HSE06 single point, with a search for lower states, in our DFT code (54 atoms): 62 s on 8 vCPUs (Intel Xeon).", "HSE06 relaxation, with a search for lower states, in our DFT code (54 atoms): 27 s on 8 vCPUs (AMD EPYC).", "HSE06 band edges of the host in our DFT code (2 atoms): 5 s on 16 vCPUs (AMD EPYC).", "HSE06 relaxation, with a search for lower states, in our DFT code, 2 runs (55 atoms): 12 to 13 s each on one H200.", "DD-RSH-CAM single point, with a search for lower states, in our DFT code (54 atoms): 61 s on 8 vCPUs (AMD EPYC).", "DD-RSH-CAM relaxation, with a search for lower states, in our DFT code (54 atoms): 44 s on 8 vCPUs (Intel Xeon).", "DD-RSH-CAM band edges of the host in our DFT code (2 atoms): 6 s on 16 vCPUs (AMD EPYC).", "DD-RSH-CAM relaxation, with a search for lower states, in our DFT code, 2 runs (55 atoms): 17 to 21 s each on one H200.", "HSE06 single point of a reference in our DFT code (1 atoms): 14 s on 8 vCPUs (AMD EPYC).", "r²SCAN single point, with a search for lower states, in our DFT code, 2 runs (54 to 55 atoms): 26 to 28 s each on 8 vCPUs (Intel Xeon).", "r²SCAN single point of a reference in our DFT code (1 atoms): 4 s on 8 vCPUs (AMD EPYC)."]}